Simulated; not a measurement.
{"formula": "Ca2Cr(PO4)2·2H2O", "space_group": "P-1", "property": "magnetic ground state among collinear orders", "method": {"name": "r²SCAN+U (U = 1 eV on Cr)", "program": "dft", "known_error": "On oxides and halides with a U in our tests, it told rightly whether a magnet has a net moment or is an antiferromagnet in 158 of 184, missed measured ordered moments by 0.3 μB on average, and gave an order to 10 of 11 that really have none. Its competing phases and elements may have used any of our builds. Put on one zero, their energies agreed within 0.13 meV per atom in nine of ten, but about one magnetic run in fifty ended in another state."}, "notes": ["The moments are spins alone, and a site's is that within a sphere whose radius is about 0.4 of its atom's shortest bond.", "In our tests on oxides, the gap in r²SCAN with a U missed measured ones by 0.5 eV on average, and was about as often too wide as too narrow."], "caution": "Some of these results are doubtful; see the notes after them.", "structure": {"cell": {"a": 5.593, "b": 5.831, "c": 6.588, "alpha": 87.63, "beta": 74.4, "gamma": 69.23}, "sites": [["Ca", "2i", 0.327, 0.4016, 0.7656], ["Cr", "1a", 0, 0, 0], ["H", "2i", 0.0844, 0.7223, 0.3289], ["H", "2i", 0.1937, 0.0676, 0.5718], ["P", "2i", 0.3591, 0.2522, 0.2355], ["O", "2i", 0.0675, 0.1528, 0.7094], ["O", "2i", 0.1365, 0.3301, 0.1228], ["O", "2i", 0.3093, 0.4568, 0.4021], ["O", "2i", 0.3833, 0.0059, 0.3323], ["O", "2i", 0.3778, 0.7579, 0.9307]], "relaxed_in": "r²SCAN+U (U = 1 eV on Cr)", "starting_structure": "a calculated one from the Open Quantum Materials Database"}, "values": {"magnetic_order": "ferromagnetic", "kind_of_order_is_decided_in_this_method": false, "net_moment_μB_per_formula_unit": 4.0, "magnetisation_T": 0.24, "site_moments_μB": {"Cr": 3.13}, "list_of_orders": [{"order": "parallel spins", "energy_meV_per_magnetic_atom": 0}, {"order": "spins opposed in none of the Cr–Cr pairs at 5.59 Å, none at 5.83 Å and all at 6.59 Å", "energy_meV_per_magnetic_atom": 0.0}, {"order": "spins opposed in none of the Cr–Cr pairs at 5.59 Å, all at 5.83 Å and none at 6.59 Å", "energy_meV_per_magnetic_atom": 0.0}, {"order": "spins opposed in none of the Cr–Cr pairs at 5.59 Å, all at 5.83 Å and all at 6.59 Å", "energy_meV_per_magnetic_atom": 0.1}, {"order": "spins opposed in all of the Cr–Cr pairs at 5.59 Å, all at 5.83 Å and all at 6.59 Å", "energy_meV_per_magnetic_atom": 1.1}]}, "ground_state": {"method": "r²SCAN+U", "program": "dft", "energy_above_hull_meV_per_atom": 24}, "notes_on_the_results": {"notes": ["By their coarse meshes of k-points, the list's energies can be several meV off.", "The magnetic order is undecided, since the lowest states are too close to rank with confidence. One of them has opposed spins and no net moment, and the values are for another.", "This is the lowest state found from nine collinear starts. The list's distances and energies, per Cr, are from rougher runs with fewer k-points, on the structure relaxed from parallel spins. With the full k-points, and relaxed only where that promised a gain, the best other state lies within 0.1 meV per Cr of it. In the rougher runs, an opposed order at +1.1 meV per Cr has a gap in r²SCAN+U that is 0.11 eV wider than parallel spins'. The list leaves out further states, from +1.1 up.", "The electrons with a U may settle in several states, and this is the lowest that a search found in this cell."]}}